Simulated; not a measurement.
{"material": "amorphous SiO₂/largely crystalline HfO₂ with an oxide layer of 75% Ra and 25% Y", "family": "dipole layers between amorphous silica and largely crystalline hafnia", "design": {"dopant": "Ra", "codopant": "Y", "share": 25}, "added_cations_1e14_per_cm2": {"Ra": 5.44, "Y": 1.81}, "method": "Learned potentials made this structure. NEP89 quenched the two films, and PET-MAD relaxed them, and then, with every mass set to 25 u, melted the middle of the stack at 5000 K, held it at 3200 K for 4.5 ps, cooled it to 1400 K in 9 ps and then to 100 K, and relaxed it. r²SCAN at 500 eV (PAW, Γ point, dipole correction) then relaxed it for up to 12 steps, towards 0.12 eV/Å. Atoms tagged 0 stayed where the potentials put them, and those tagged 2 moved as one body. The undoped stacks' and crystalline oxides' values were calculated beforehand in the DFT code, with the same PAW files. A threshold shift is the vacuum step of a blank, which is the same stack with a layer of HfO₂, less this stack's.", "check_against_measurements": "This method missed its check: for six elements, differences between mean shifts were 0.32 V off, where 0.25 was allowed and predicting no change gives 0.44. That supports a large change's direction, and not its size. The other quantities are unchecked. No measured shift was compared for Ra. Measured with Y alone, in other stacks: −0.14 V for 0.1 nm of its oxide, and −0.22 V for 0.7 nm (Zheng et al., IEEE Transactions on Electron Devices, 2022).", "limits": "There is no silicon channel, gate metal or fixed charge, and the layer was put at the interface by hand. The potentials have no explicit long-range electrostatics. PET-MAD's energies favour large dipoles more than r²SCAN's do, so it probably exaggerates differences between layers. The slab's free faces can set its gap. The melt's height is fixed by an assumed volume for each oxide, which the added thickness mostly repeats.", "note": "This is one small glass. Its step scatters from glass to glass by 0.6 to 1.2 V, depending on the layer, so only the mean of many is a prediction. A state's shares are as the DFT code divides it among the atoms, and another division would give other shares.", "zero_of_the_shifts": "The blank only adds HfO₂ to HfO₂, which should shift nothing, yet its vacuum step lies 0.26 ± 0.05 V from that of the stack with no layer, for an unknown cause. So the zero of these shifts is unsure by about that much, and those from the blank were mostly more negative than the measured ones.", "threshold_shift_of_all_cells_V": {"mean": -0.952, "standard_error": 0.089, "cells": 128, "mean_from_the_stack_with_no_layer": -0.687}, "r2SCAN": {"vacuum_step_hafnia_less_silica_eV": -0.475, "slab_gap_eV": 3.944, "highest_filled_state_shares": {"Si": 0.0, "O": 0.94, "Hf": 0.02, "Ra": 0.02, "Y": 0.03}, "lowest_empty_state_shares": {"Si": 0.05, "O": 0.6, "Hf": 0.13, "Ra": 0.13, "Y": 0.09}, "threshold_shift_V": -1.366, "largest_force_left_eV_per_angstrom": 0.097, "dopants": {"Ra": {"effective_coordination_number": 5.94, "oxygen_bond_angstrom": 2.827, "share_of_its_oxygens_on_Si": 0.31, "share_of_its_oxygens_on_Hf": 0.69}, "Y": {"effective_coordination_number": 3.96, "oxygen_bond_angstrom": 2.175, "share_of_its_oxygens_on_Si": 0.29, "share_of_its_oxygens_on_Hf": 0.57}}, "Si_O_Si_bridges": 44, "oxygens_on_one_Si": 8, "O_O_bonds": 0}, "structure_from_the_learned_potentials": {"cell_angstrom": [10.5, 10.5, 30.0], "elements": "Si O O O O Si Si O O O Si O Si O O Si Si O Si Si O O O O O O O Si O O Si O O O O O O O Si O Si Si O O Si O Si O O O O Si O O O O Si O O O Si O O Si O O Si O O Si Si Si O O O O Hf O O Hf Hf O O O O O Hf O O O O O Hf O O O Hf O O O O O O Hf O O Hf Hf Hf O O O O O Hf O O Hf Hf Hf O O Hf O O Hf O O O O Hf Hf O O Hf O Hf O Hf Hf O Hf Hf O Ra Ra Ra Ra O O Y O Y O Ra O O O O O Ra", "tags": "11111010010010001101010101001101001111001001101010010010000111100101101111211121121112111212112221221111212212122111111222222121212211222212222211111111111111111", "positions_angstrom": [[1.481, 2.23, 12.62], [5.611, 5.65, 13.879], [4.85, 7.374, 11.994], [6.104, 7.564, 15.56], [4.935, 2.189, 12.264], [1.683, 9.349, 5.984], [9.431, 6.373, 9.653], [3.358, 4.165, 8.58], [4.925, 0.256, 5.741], [8.942, 7.07, 11.057], [9.61, 0.079, 6.168], [5.833, 0.377, 8.208], [5.142, 2.1, 10.695], [0.012, 7.313, 8.86], [5.95, 8.423, 5.412], [5.747, 9.278, 8.478], [7.36, 2.335, 9.84], [3.691, 6.731, 9.686], [7.364, 8.308, 6.256], [6.817, 6.378, 14.737], [2.105, 6.207, 7.827], [2.442, 3.499, 12.791], [8.967, 1.576, 5.99], [3.109, 9.064, 11.059], [4.511, 8.769, 7.533], [7.912, 6.993, 13.593], [7.072, 8.589, 7.839], [4.584, 9.181, 5.939], [0.899, 9.899, 15.122], [5.45, 8.782, 9.962], [1.116, 0.447, 8.289], [4.516, 9.459, 16.831], [8.209, 4.13, 6.68], [3.106, 8.949, 5.261], [0.262, 2.803, 11.715], [9.943, 4.883, 10.108], [8.39, 2.9, 10.942], [6.851, 5.63, 11.615], [8.014, 2.541, 6.912], [8.266, 6.064, 8.581], [8.249, 6.174, 12.223], [0.682, 6.831, 7.456], [0.907, 7.991, 6.377], [0.748, 9.169, 12.182], [4.205, 7.962, 10.595], [1.533, 2.036, 8.274], [1.294, 0.914, 15.413], [8.243, 2.182, 8.484], [1.975, 5.099, 10.589], [2.145, 10.183, 7.296], [6.48, 2.259, 6.504], [1.73, 9.956, 11.245], [10.131, 0.107, 7.726], [10.202, 5.732, 6.8], [2.12, 0.88, 12.036], [7.892, 6.78, 6.087], [8.597, 5.654, 7.031], [3.987, 2.076, 7.314], [8.492, 9.428, 5.848], [9.209, 4.862, 12.586], [2.697, 4.962, 12.075], [7.672, 5.321, 15.585], [6.548, 1.089, 10.57], [5.31, 1.259, 6.945], [0.48, 10.253, 5.29], [3.718, 1.914, 9.888], [3.064, 2.584, 8.512], [1.18, 10.386, 9.793], [4.297, 4.845, 11.723], [2.675, 5.5, 9.147], [5.387, 5.86, 12.268], [9.612, 3.845, 11.305], [2.527, 0.539, 18.732], [3.86, 2.728, 20.637], [1.931, 9.327, 22.926], [0.02, 4.505, 16.792], [8.931, 6.547, 20.564], [8.147, 2.286, 13.796], [8.929, 9.327, 22.924], [6.445, 9.816, 15.962], [4.884, 7.53, 17.444], [3.681, 9.001, 24.738], [6.456, 10.134, 14.032], [5.693, 1.192, 16.13], [1.577, 3.133, 19.693], [1.926, 1.354, 22.724], [0.109, 4.364, 18.892], [8.444, 10.173, 16.159], [4.978, 5.758, 18.69], [5.43, 4.075, 22.924], [7.115, 2.545, 20.446], [8.931, 4.079, 22.927], [5.554, 6.549, 20.617], [8.452, 0.059, 18.987], [3.68, 1.308, 24.678], [0.179, 6.56, 24.689], [3.682, 10.44, 23.208], [5.502, 0.568, 18.928], [7.18, 6.559, 24.684], [1.931, 4.079, 22.922], [4.884, 8.217, 19.45], [7.106, 0.092, 21.131], [3.693, 0.15, 21.143], [5.413, 1.524, 20.723], [0.183, 3.749, 24.737], [3.983, 3.078, 17.86], [5.43, 7.855, 24.314], [0.179, 10.442, 23.208], [3.309, 4.276, 19.413], [7.179, 3.749, 24.739], [10.471, 5.248, 20.917], [0.179, 9.003, 24.737], [8.928, 1.355, 22.727], [6.923, 8.495, 17.684], [3.992, 0.997, 17.444], [1.864, 5.447, 18.637], [0.227, 0.52, 20.97], [8.786, 1.334, 20.574], [6.698, 9.403, 19.446], [8.929, 7.855, 24.315], [8.931, 6.606, 22.73], [3.681, 6.559, 24.686], [5.429, 2.603, 24.314], [5.428, 1.354, 22.728], [0.18, 1.309, 24.68], [2.094, 1.34, 20.512], [7.178, 9.0, 24.738], [3.31, 6.954, 16.476], [5.428, 6.602, 22.73], [10.027, 7.873, 19.612], [8.93, 2.604, 24.313], [1.929, 7.856, 24.318], [3.794, 5.517, 21.015], [7.218, 7.848, 20.571], [0.18, 5.194, 23.215], [5.431, 9.325, 22.922], [3.681, 5.193, 23.213], [7.181, 1.308, 24.685], [9.164, 1.133, 17.374], [7.181, 5.191, 23.212], [1.929, 6.606, 22.733], [1.93, 2.604, 24.31], [7.181, 10.442, 23.211], [3.68, 3.75, 24.738], [6.878, 3.932, 18.204], [2.022, 7.912, 20.268], [2.913, 8.45, 14.196], [2.564, 4.57, 15.857], [8.881, 5.531, 18.79], [5.996, 3.248, 9.801], [9.171, 3.668, 15.081], [2.859, 1.198, 15.716], [6.122, 1.789, 13.992], [9.501, 2.515, 19.038], [9.6, 7.55, 17.088], [0.836, 1.934, 14.108], [8.166, 2.533, 16.547], [2.375, 6.044, 13.19], [0.393, 1.593, 16.573], [7.104, 5.359, 21.016], [9.061, 10.255, 13.146]]}, "structure_after_r2SCAN": {"cell_angstrom": [10.5, 10.5, 30.0], "elements": "Si O O O O Si Si O O O Si O Si O O Si Si O Si Si O O O O O O O Si O O Si O O O O O O O Si O Si Si O O Si O Si O O O O Si O O O O Si O O O Si O O Si O O Si O O Si Si Si O O O O Hf O O Hf Hf O O O O O Hf O O O O O Hf O O O Hf O O O O O O Hf O O Hf Hf Hf O O O O O Hf O O Hf Hf Hf O O Hf O O Hf O O O O Hf Hf O O Hf O Hf O Hf Hf O Hf Hf O Ra Ra Ra Ra O O Y O Y O Ra O O O O O Ra", "tags": "11111010010010001101010101001101001111001001101010010010000111100101101111211121121112111212112221221111212212122111111222222121212211222212222211111111111111111", "positions_angstrom": [[1.389, 2.189, 12.556], [5.604, 5.537, 13.803], [4.818, 7.334, 11.99], [5.996, 7.516, 15.448], [4.896, 2.227, 12.235], [1.683, 9.349, 5.984], [9.43, 6.38, 9.654], [3.358, 4.165, 8.58], [4.925, 0.256, 5.741], [8.907, 7.078, 11.032], [9.61, 0.079, 6.168], [5.833, 0.377, 8.208], [5.113, 2.113, 10.677], [0.012, 7.313, 8.86], [5.95, 8.423, 5.412], [5.747, 9.278, 8.478], [7.315, 2.364, 9.814], [3.685, 6.736, 9.67], [7.364, 8.308, 6.256], [6.76, 6.344, 14.66], [2.105, 6.207, 7.827], [2.378, 3.438, 12.704], [8.967, 1.576, 5.99], [3.123, 9.073, 11.042], [4.511, 8.769, 7.533], [7.832, 7.002, 13.52], [7.072, 8.589, 7.839], [4.584, 9.181, 5.939], [0.81, 9.87, 14.977], [5.459, 8.762, 9.956], [1.116, 0.447, 8.289], [4.371, 9.422, 16.685], [8.209, 4.13, 6.68], [3.106, 8.949, 5.261], [0.194, 2.768, 11.615], [9.944, 4.891, 10.083], [8.292, 3.012, 10.895], [6.809, 5.619, 11.524], [8.014, 2.541, 6.912], [8.266, 6.064, 8.581], [8.19, 6.168, 12.17], [0.682, 6.831, 7.456], [0.907, 7.991, 6.377], [0.709, 9.049, 12.083], [4.202, 7.955, 10.597], [1.533, 2.036, 8.274], [1.178, 0.878, 15.314], [8.243, 2.182, 8.484], [1.94, 5.095, 10.552], [2.145, 10.183, 7.296], [6.48, 2.259, 6.504], [1.699, 9.894, 11.219], [10.131, 0.107, 7.726], [10.202, 5.732, 6.8], [2.028, 0.825, 12.012], [7.892, 6.78, 6.087], [8.597, 5.654, 7.031], [3.987, 2.076, 7.314], [8.492, 9.428, 5.848], [9.168, 4.874, 12.55], [2.65, 4.916, 12.04], [7.644, 5.328, 15.517], [6.52, 1.118, 10.55], [5.31, 1.259, 6.945], [0.48, 10.253, 5.29], [3.691, 1.89, 9.876], [3.064, 2.584, 8.512], [1.182, 10.35, 9.76], [4.245, 4.814, 11.65], [2.675, 5.5, 9.147], [5.35, 5.804, 12.212], [9.57, 3.857, 11.275], [2.368, 0.529, 18.594], [3.699, 2.73, 20.508], [1.746, 9.336, 22.807], [-0.083, 4.417, 16.678], [8.762, 6.518, 20.436], [8.145, 2.227, 13.681], [8.744, 9.336, 22.806], [6.32, 9.776, 15.865], [4.746, 7.493, 17.337], [3.496, 9.01, 24.62], [6.355, 10.084, 13.941], [5.592, 1.153, 16.029], [1.421, 3.122, 19.568], [1.742, 1.363, 22.606], [-0.038, 4.353, 18.748], [8.326, 10.121, 16.056], [4.861, 5.731, 18.587], [5.245, 4.084, 22.806], [6.941, 2.507, 20.36], [8.746, 4.088, 22.809], [5.379, 6.529, 20.489], [8.247, 0.054, 18.863], [3.495, 1.317, 24.56], [-0.006, 6.569, 24.57], [3.497, 10.449, 23.089], [5.324, 0.538, 18.818], [6.996, 6.568, 24.565], [1.746, 4.088, 22.804], [4.703, 8.201, 19.344], [6.916, 0.062, 21.021], [3.515, 0.151, 21.027], [5.231, 1.506, 20.605], [-0.002, 3.758, 24.619], [3.847, 3.054, 17.728], [5.245, 7.863, 24.196], [-0.006, 10.451, 23.09], [3.15, 4.284, 19.278], [6.994, 3.758, 24.621], [10.313, 5.259, 20.827], [-0.006, 9.011, 24.619], [8.743, 1.364, 22.609], [6.768, 8.459, 17.585], [3.862, 0.979, 17.329], [1.704, 5.447, 18.529], [0.059, 0.515, 20.855], [8.604, 1.316, 20.442], [6.526, 9.369, 19.346], [8.744, 7.864, 24.196], [8.746, 6.615, 22.612], [3.497, 6.568, 24.568], [5.245, 2.612, 24.195], [5.243, 1.363, 22.609], [-0.005, 1.318, 24.562], [1.921, 1.327, 20.369], [6.993, 9.009, 24.62], [3.275, 6.855, 16.299], [5.243, 6.611, 22.612], [9.812, 7.893, 19.534], [8.745, 2.612, 24.195], [1.744, 7.865, 24.2], [3.608, 5.516, 20.897], [7.043, 7.82, 20.461], [-0.004, 5.203, 23.097], [5.246, 9.334, 22.804], [3.496, 5.201, 23.094], [6.996, 1.317, 24.566], [9.003, 1.11, 17.263], [6.996, 5.2, 23.094], [1.744, 6.615, 22.615], [1.745, 2.613, 24.192], [6.996, 10.451, 23.092], [3.495, 3.759, 24.62], [6.722, 3.884, 18.117], [1.829, 7.902, 20.212], [2.938, 8.44, 14.127], [2.436, 4.455, 15.694], [8.752, 5.517, 18.67], [5.933, 3.243, 9.722], [9.1, 3.628, 15.012], [2.732, 1.204, 15.605], [6.132, 1.741, 13.917], [9.335, 2.491, 18.924], [9.395, 7.554, 17.015], [0.725, 1.927, 14.032], [8.015, 2.489, 16.407], [2.311, 5.969, 13.163], [0.243, 1.502, 16.471], [6.919, 5.34, 20.904], [9.062, 10.116, 13.203]]}, "run_times": ["melt and quench of 2 cells with the learned potential PET-MAD, 64 runs (161 atoms): 4,298 to 8,013 s each on 4 vCPUs (AMD EPYC).", "r²SCAN relaxation, 128 runs (161 atoms): 317 to 2,439 s each on 16 vCPUs (AMD EPYC, Intel Xeon).", "HSE06 single point, 4 runs (161 atoms): 705 to 939 s each on 16 vCPUs (AMD EPYC, Intel Xeon)."]}